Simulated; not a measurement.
{"material": "amorphous Al₀.₉Sc₀.₁O₁.₅ on GaN", "family": "amorphous insulators on GaN and silicon carbide", "design": {"channel": "GaN", "host": "Al", "guest": "Sc", "share": 0.1, "nitrogen": 0}, "what": "one periodic stack of amorphous Al₀.₉Sc₀.₁O₁.₅ and GaN(0001), with two interfaces", "formula": "Al45Ga120Sc5H18N120O84", "method": "Quenched from the melt with the learned potential PET-MAD, and partly relaxed in r²SCAN with the channel's inner planes held. The barriers use this stack's line-up, HSE06 edges for the channel, and dielectric-dependent PBE0 edges for the vibrating glass. The channel is two mirrored halves, whose backs are capped with hydrogen and face each other across a gap.", "check_against_measurements": {"summary": "Barriers for holes were compared with 18 photoemission values from three groups, mostly of simple oxides on GaN. A change of insulator within one group's values was 0.63 eV off, against 1.03 eV for predicting no change, but among the metal oxides alone it was hardly better than predicting no change. Barriers for electrons failed the same check (1.6 eV off, no better than no change), and oxynitrides, the interface's own dipole and the other properties are unchecked.", "properties": {"barrier for holes": {"bar": "missed, with an error in a change of 0.63 eV, where 0.5 was allowed and predicting no change gives 1.03", "least_change_taken_as_resolved": "0.65 eV"}}, "failed": {"barrier for electrons": "an error in a change of 1.63 eV, against a bar of 0.50 and 1.60 for predicting no change"}}, "known_limit": "Against 12 measured cases on GaN and SiC, ten of this method's conduction edges were within about 0.8 eV, as often high as low. MgO's was about 3 eV too low, and that of an oxide of Al and Ti 1.5 eV too high. So a change in the barrier for electrons between insulators was no better than predicting none.", "caveats": ["By our own rule, a cell is partly crystallised if its cations' strongest Bragg peak is over half a perfect crystal's. Glassy ones have 0.15 to 0.4 of it, and some lie between.", "The hybrid's gaps of these glasses can miss those of real films by about 2 eV either way. Silica's is 9.9 eV against a measured 8.9 (Afanas'ev and Stesmans, 2000), and MgO's barriers on GaN are 2.3 eV for holes and 0.1 for electrons, against a measured 1.2 and 2.8 (Supardan and colleagues, 2019)."], "against_photoemission": "This very pair wasn't compared. In the check's Al₂O₃ on GaN, the insulator's conduction edge over the channel's valence edge is 0.13 eV above the median of 3 series of measurements (whose values span 0.8 eV), and the barrier for holes is within 0.1 eV of the median of 2 series of measurements (whose values span 0.8 eV). This design may miss by another amount.", "quench_ps": 13.8, "partly_crystallised": false, "strongest_bragg_peak_of_the_cations": 0.301, "barriers_ev": {"electrons": 2.234, "holes": 1.613}, "r2scan_gap_at_one_k_point_ev": 2.252, "largest_force_left_ev_angstrom": 0.123, "structure_from_learned_potential": {"lattice_angstrom": [[9.567, 5.524, 0.0], [-9.567, 5.524, 0.0], [0.0, 0.0, 45.52]], "sites_fractional": [["Ga", 0.9997, 0.507, 0.6181], ["Ga", 0.1739, 0.831, 0.6173], ["Ga", 0.9975, 0.9955, 0.6154], ["Ga", 0.161, 0.3258, 0.6181], ["Ga", 0.3352, 0.6705, 0.6151], ["Ga", 0.3301, 0.1613, 0.6171], ["Ga", 0.5038, 0.509, 0.6202], ["Ga", 0.673, 0.8382, 0.6123], ["Ga", 0.5022, 0.9989, 0.6153], ["Ga", 0.6675, 0.3314, 0.6158], ["Ga", 0.83, 0.663, 0.6153], ["Ga", 0.833, 0.1676, 0.6133], ["N", 0.1674, 0.6654, 0.6019], ["N", 0.3353, 0.0001, 0.602], ["N", 0.1652, 0.1638, 0.6022], ["N", 0.331, 0.4962, 0.6049], ["N", 0.5025, 0.8351, 0.6002], ["N", 0.4985, 0.336, 0.6058], ["N", 0.665, 0.6639, 0.601], ["N", 0.839, 0.0049, 0.5998], ["N", 0.6657, 0.1667, 0.6011], ["N", 0.8312, 0.4977, 0.6016], ["N", 0.0034, 0.83, 0.6037], ["N", 0.0024, 0.3394, 0.6036], ["Ga", 0.1664, 0.6664, 0.5593], ["Ga", 0.3334, 1.0, 0.5594], ["Ga", 0.1664, 0.1665, 0.5595], ["Ga", 0.3333, 0.4991, 0.5605], ["Ga", 0.5001, 0.8338, 0.5583], ["Ga", 0.4997, 0.3344, 0.5606], ["Ga", 0.6658, 0.6651, 0.5589], ["Ga", 0.8344, 0.0007, 0.5579], ["Ga", 0.6661, 0.1665, 0.5586], ["Ga", 0.8334, 0.4996, 0.5592], ["Ga", 0.0009, 0.8328, 0.5599], ["Ga", 0.0015, 0.3354, 0.5599], ["N", 0.0, 0.5, 0.5453], ["N", 0.1667, 0.8333, 0.5453], ["N", 0.0, 0.0, 0.5453], ["N", 0.1667, 0.3333, 0.5453], ["N", 0.3333, 0.6667, 0.5453], ["N", 0.3333, 0.1667, 0.5453], ["N", 0.5, 0.5, 0.5453], ["N", 0.6667, 0.8333, 0.5453], ["N", 0.5, 0.0, 0.5453], ["N", 0.6667, 0.3333, 0.5453], ["N", 0.8333, 0.6667, 0.5453], ["N", 0.8333, 0.1667, 0.5453], ["Ga", 0.0, 0.5, 0.5023], ["Ga", 0.1667, 0.8333, 0.5023], ["Ga", 0.0, 0.0, 0.5023], ["Ga", 0.1667, 0.3333, 0.5023], ["Ga", 0.3333, 0.6667, 0.5023], ["Ga", 0.3333, 0.1667, 0.5023], ["Ga", 0.5, 0.5, 0.5023], ["Ga", 0.6667, 0.8333, 0.5023], ["Ga", 0.5, 0.0, 0.5023], ["Ga", 0.6667, 0.3333, 0.5023], ["Ga", 0.8333, 0.6667, 0.5023], ["Ga", 0.8333, 0.1667, 0.5023], ["N", 0.1667, 0.6667, 0.4882], ["N", 0.3333, 1.0, 0.4882], ["N", 0.1667, 0.1667, 0.4882], ["N", 0.3333, 0.5, 0.4882], ["N", 0.5, 0.8333, 0.4882], ["N", 0.5, 0.3333, 0.4882], ["N", 0.6667, 0.6667, 0.4882], ["N", 0.8333, 1.0, 0.4882], ["N", 0.6667, 0.1667, 0.4882], ["N", 0.8333, 0.5, 0.4882], ["N", 0.0, 0.8333, 0.4882], ["N", 1.0, 0.3333, 0.4882], ["Ga", 0.1667, 0.6667, 0.4452], ["Ga", 0.3333, 1.0, 0.4452], ["Ga", 0.1667, 0.1667, 0.4452], ["Ga", 0.3333, 0.5, 0.4452], ["Ga", 0.5, 0.8333, 0.4452], ["Ga", 0.5, 0.3333, 0.4452], ["Ga", 0.6667, 0.6667, 0.4452], ["Ga", 0.8333, 1.0, 0.4452], ["Ga", 0.6667, 0.1667, 0.4452], ["Ga", 0.8333, 0.5, 0.4452], ["Ga", 0.0, 0.8333, 0.4452], ["Ga", 1.0, 0.3333, 0.4452], ["N", 0.0, 0.5, 0.4312], ["N", 0.1667, 0.8333, 0.4312], ["N", 0.0, 0.0, 0.4312], ["N", 0.1667, 0.3333, 0.4312], ["N", 0.3333, 0.6667, 0.4312], ["N", 0.3333, 0.1667, 0.4312], ["N", 0.5, 0.5, 0.4312], ["N", 0.6667, 0.8333, 0.4312], ["N", 0.5, 0.0, 0.4312], ["N", 0.6667, 0.3333, 0.4312], ["N", 0.8333, 0.6667, 0.4312], ["N", 0.8333, 0.1667, 0.4312], ["Ga", 0.0, 0.5, 0.3882], ["Ga", 0.1667, 0.8333, 0.3882], ["Ga", 0.0, 0.0, 0.3882], ["Ga", 0.1667, 0.3333, 0.3882], ["Ga", 0.3333, 0.6667, 0.3882], ["Ga", 0.3333, 0.1667, 0.3882], ["Ga", 0.5, 0.5, 0.3882], ["Ga", 0.6667, 0.8333, 0.3882], ["Ga", 0.5, 0.0, 0.3882], ["Ga", 0.6667, 0.3333, 0.3882], ["Ga", 0.8333, 0.6667, 0.3882], ["Ga", 0.8333, 0.1667, 0.3882], ["N", 0.1667, 0.6667, 0.3741], ["N", 0.3333, 1.0, 0.3741], ["N", 0.1667, 0.1667, 0.3741], ["N", 0.3333, 0.5, 0.3741], ["N", 0.5, 0.8333, 0.3741], ["N", 0.5, 0.3333, 0.3741], ["N", 0.6667, 0.6667, 0.3741], ["N", 0.8333, 1.0, 0.3741], ["N", 0.6667, 0.1667, 0.3741], ["N", 0.8333, 0.5, 0.3741], ["N", 0.0, 0.8333, 0.3741], ["N", 1.0, 0.3333, 0.3741], ["H", 0.3333, 1.0, 0.3517], ["H", 0.1667, 0.1667, 0.3517], ["H", 0.3333, 0.5, 0.3517], ["H", 0.5, 0.8333, 0.3517], ["H", 0.6667, 0.6667, 0.3517], ["H", 0.6667, 0.1667, 0.3517], ["H", 0.8333, 0.5, 0.3517], ["H", 0.0, 0.8333, 0.3517], ["H", 1.0, 0.3333, 0.3517], ["Ga", 0.0028, 0.496, 0.0009], ["Ga", 0.1715, 0.8412, 0.0008], ["Ga", 0.9997, 0.999, 0.0012], ["Ga", 0.1695, 0.3351, 0.0001], ["Ga", 0.3386, 0.6655, 0.9983], ["Ga", 0.3421, 0.1697, 0.9975], ["Ga", 0.5018, 0.4978, 0.9995], ["Ga", 0.6667, 0.8368, 0.0009], ["Ga", 0.4975, 0.0004, 0.0], ["Ga", 0.6684, 0.338, 1.0], ["Ga", 0.8384, 0.6671, 0.0029], ["Ga", 0.841, 0.1708, 0.9999], ["N", 0.1704, 0.6691, 0.0116], ["N", 0.3364, 0.0043, 0.015], ["N", 0.171, 0.1662, 0.0119], ["N", 0.3367, 0.5011, 0.0144], ["N", 0.4999, 0.8346, 0.0144], ["N", 0.5022, 0.3333, 0.0149], ["N", 0.6692, 0.6691, 0.0129], ["N", 0.8346, 0.0016, 0.0147], ["N", 0.6696, 0.1682, 0.0117], ["N", 0.8375, 0.4995, 0.0153], ["N", 0.0031, 0.8357, 0.0156], ["N", 0.0034, 0.3331, 0.0156], ["Ga", 0.1677, 0.6671, 0.0562], ["Ga", 0.3341, 0.0014, 0.0572], ["Ga", 0.1683, 0.167, 0.0561], ["Ga", 0.3339, 0.5004, 0.0568], ["Ga", 0.4994, 0.8333, 0.057], ["Ga", 0.4998, 0.3329, 0.057], ["Ga", 0.6662, 0.6666, 0.0568], ["Ga", 0.8335, 0.0004, 0.0573], ["Ga", 0.6671, 0.1669, 0.0562], ["Ga", 0.8337, 0.4991, 0.0576], ["Ga", 0.0008, 0.834, 0.0578], ["Ga", 0.0005, 0.3331, 0.0576], ["N", 0.0, 0.5, 0.0711], ["N", 0.1667, 0.8333, 0.0711], ["N", 0.0, 0.0, 0.0711], ["N", 0.1667, 0.3333, 0.0711], ["N", 0.3333, 0.6667, 0.0711], ["N", 0.3333, 0.1667, 0.0711], ["N", 0.5, 0.5, 0.0711], ["N", 0.6667, 0.8333, 0.0711], ["N", 0.5, 0.0, 0.0711], ["N", 0.6667, 0.3333, 0.0711], ["N", 0.8333, 0.6667, 0.0711], ["N", 0.8333, 0.1667, 0.0711], ["Ga", 0.0, 0.5, 0.1141], ["Ga", 0.1667, 0.8333, 0.1141], ["Ga", 0.0, 0.0, 0.1141], ["Ga", 0.1667, 0.3333, 0.1141], ["Ga", 0.3333, 0.6667, 0.1141], ["Ga", 0.3333, 0.1667, 0.1141], ["Ga", 0.5, 0.5, 0.1141], ["Ga", 0.6667, 0.8333, 0.1141], ["Ga", 0.5, 0.0, 0.1141], ["Ga", 0.6667, 0.3333, 0.1141], ["Ga", 0.8333, 0.6667, 0.1141], ["Ga", 0.8333, 0.1667, 0.1141], ["N", 0.1667, 0.6667, 0.1282], ["N", 0.3333, 1.0, 0.1282], ["N", 0.1667, 0.1667, 0.1282], ["N", 0.3333, 0.5, 0.1282], ["N", 0.5, 0.8333, 0.1282], ["N", 0.5, 0.3333, 0.1282], ["N", 0.6667, 0.6667, 0.1282], ["N", 0.8333, 1.0, 0.1282], ["N", 0.6667, 0.1667, 0.1282], ["N", 0.8333, 0.5, 0.1282], ["N", 0.0, 0.8333, 0.1282], ["N", 1.0, 0.3333, 0.1282], ["Ga", 0.1667, 0.6667, 0.1712], ["Ga", 0.3333, 1.0, 0.1712], ["Ga", 0.1667, 0.1667, 0.1712], ["Ga", 0.3333, 0.5, 0.1712], ["Ga", 0.5, 0.8333, 0.1712], ["Ga", 0.5, 0.3333, 0.1712], ["Ga", 0.6667, 0.6667, 0.1712], ["Ga", 0.8333, 1.0, 0.1712], ["Ga", 0.6667, 0.1667, 0.1712], ["Ga", 0.8333, 0.5, 0.1712], ["Ga", 0.0, 0.8333, 0.1712], ["Ga", 1.0, 0.3333, 0.1712], ["N", 0.0, 0.5, 0.1852], ["N", 0.1667, 0.8333, 0.1852], ["N", 0.0, 0.0, 0.1852], ["N", 0.1667, 0.3333, 0.1852], ["N", 0.3333, 0.6667, 0.1852], ["N", 0.3333, 0.1667, 0.1852], ["N", 0.5, 0.5, 0.1852], ["N", 0.6667, 0.8333, 0.1852], ["N", 0.5, 0.0, 0.1852], ["N", 0.6667, 0.3333, 0.1852], ["N", 0.8333, 0.6667, 0.1852], ["N", 0.8333, 0.1667, 0.1852], ["Ga", 0.0, 0.5, 0.2282], ["Ga", 0.1667, 0.8333, 0.2282], ["Ga", 0.0, 0.0, 0.2282], ["Ga", 0.1667, 0.3333, 0.2282], ["Ga", 0.3333, 0.6667, 0.2282], ["Ga", 0.3333, 0.1667, 0.2282], ["Ga", 0.5, 0.5, 0.2282], ["Ga", 0.6667, 0.8333, 0.2282], ["Ga", 0.5, 0.0, 0.2282], ["Ga", 0.6667, 0.3333, 0.2282], ["Ga", 0.8333, 0.6667, 0.2282], ["Ga", 0.8333, 0.1667, 0.2282], ["N", 0.1667, 0.6667, 0.2423], ["N", 0.3333, 1.0, 0.2423], ["N", 0.1667, 0.1667, 0.2423], ["N", 0.3333, 0.5, 0.2423], ["N", 0.5, 0.8333, 0.2423], ["N", 0.5, 0.3333, 0.2423], ["N", 0.6667, 0.6667, 0.2423], ["N", 0.8333, 1.0, 0.2423], ["N", 0.6667, 0.1667, 0.2423], ["N", 0.8333, 0.5, 0.2423], ["N", 0.0, 0.8333, 0.2423], ["N", 1.0, 0.3333, 0.2423], ["H", 0.3333, 1.0, 0.2647], ["H", 0.1667, 0.1667, 0.2647], ["H", 0.3333, 0.5, 0.2647], ["H", 0.5, 0.8333, 0.2647], ["H", 0.6667, 0.6667, 0.2647], ["H", 0.6667, 0.1667, 0.2647], ["H", 0.8333, 0.5, 0.2647], ["H", 0.0, 0.8333, 0.2647], ["H", 1.0, 0.3333, 0.2647], ["O", 0.3432, 0.3691, 0.7018], ["Al", 0.4968, 0.8432, 0.9449], ["Al", 0.558, 0.2764, 0.7663], ["O", 0.4133, 0.4925, 0.7949], ["O", 0.3416, 0.7793, 0.8644], ["O", 0.2245, 0.5074, 0.7645], ["O", 0.3382, 0.9654, 0.7025], ["O", 0.6231, 0.332, 0.907], ["O", 0.9833, 0.5524, 0.6562], ["O", 0.8386, 0.9915, 0.9071], ["O", 0.4773, 0.0873, 0.761], ["O", 0.3974, 0.3614, 0.9118], ["O", 0.3967, 0.2527, 0.8598], ["O", 0.8693, 0.2621, 0.9087], ["O", 0.5537, 0.7689, 0.8486], ["O", 0.6853, 0.317, 0.855], ["Al", 0.5196, 0.2181, 0.8777], ["O", 0.8859, 0.1684, 0.9599], ["O", 0.6116, 0.5631, 0.8454], ["Al", 0.5299, 0.7282, 0.668], ["Al", 0.8303, 0.0007, 0.9459], ["O", 0.1586, 0.0789, 0.7021], ["O", 0.506, 0.8187, 0.698], ["Al", 0.522, 0.9526, 0.7701], ["O", 0.4851, 0.4663, 0.9603], ["Al", 0.1196, 0.4089, 0.872], ["Al", 0.7946, 0.4929, 0.6742], ["O", 0.7394, 0.7877, 0.7038], ["O", 0.1619, 0.3595, 0.9609], ["O", 0.6633, 0.4788, 0.7025], ["O", 0.9588, 0.9763, 0.656], ["Al", 0.235, 0.1057, 0.8703], ["O", 0.0943, 0.6663, 0.7792], ["Al", 0.5188, 0.5012, 0.6995], ["O", 0.1822, 0.6793, 0.7149], ["O", 0.706, 0.7358, 0.8028], ["Al", 0.677, 0.1604, 0.6714], ["Al", 0.3875, 0.8636, 0.6778], ["O", 0.9026, 0.0478, 0.8059], ["O", 0.9285, 0.9801, 0.7559], ["Al", 0.0611, 0.5923, 0.8212], ["O", 0.1212, 0.2604, 0.6584], ["O", 0.4876, 0.0611, 0.857], ["O", 0.8561, 0.6693, 0.754], ["Al", 0.3539, 0.933, 0.8817], ["O", 0.9459, 0.9488, 0.9609], ["Al", 0.0052, 0.1681, 0.7748], ["O", 0.923, 0.1049, 0.7075], ["Al", 0.5801, 0.5403, 0.8063], ["O", 0.0218, 0.8104, 0.688], ["Sc", 0.3372, 0.4105, 0.7485], ["O", 0.4494, 0.9609, 0.9602], ["Al", 0.7028, 0.7494, 0.8426], ["O", 0.9731, 0.8101, 0.9095], ["O", 0.5215, 0.0158, 0.6561], ["O", 0.2462, 0.6263, 0.8164], ["O", 0.1687, 0.9016, 0.9619], ["Al", 0.6067, 0.7878, 0.7244], ["O", 0.7348, 0.065, 0.8554], ["Al", 0.2401, 0.2298, 0.6801], ["O", 0.9162, 0.5559, 0.912], ["O", 0.1441, 0.4263, 0.9101], ["Al", 0.0126, 0.3374, 0.9393], ["O", 0.6922, 0.1506, 0.7083], ["Al", 0.0505, 0.8797, 0.8365], ["Al", 0.0004, 0.8334, 0.9469], ["O", 0.6639, 0.8828, 0.9605], ["O", 0.7372, 0.3636, 0.7539], ["O", 0.5248, 0.8938, 0.9084], ["Al", 0.328, 0.9971, 0.939], ["Sc", 0.4296, 0.4467, 0.8716], ["O", 0.3584, 0.8267, 0.7562], ["Al", 0.0338, 0.1605, 0.8313], ["O", 0.5126, 0.9205, 0.8085], ["O", 0.9028, 0.5291, 0.7061], ["O", 0.6881, 0.835, 0.6513], ["O", 0.1962, 0.9254, 0.8633], ["Al", 0.1972, 0.9636, 0.6808], ["O", 0.2446, 0.8317, 0.9131], ["Al", 0.4749, 0.7609, 0.8837], ["Sc", 0.8208, 0.3899, 0.8882], ["Al", 0.0897, 0.0457, 0.7373], ["O", 0.9656, 0.4517, 0.9607], ["O", 0.4445, 0.6072, 0.8986], ["O", 0.6536, 0.9388, 0.7491], ["Al", 0.8317, 0.3146, 0.7775], ["O", 0.8999, 0.4416, 0.8065], ["Sc", 0.3364, 0.4824, 0.9341], ["Al", 0.9547, 0.9389, 0.8917], ["O", 0.5037, 0.6033, 0.7288], ["Al", 0.8501, 0.5085, 0.9478], ["O", 0.3855, 0.0855, 0.9033], ["O", 0.0951, 0.2969, 0.8044], ["Al", 0.8605, 0.8854, 0.7886], ["O", 0.0035, 0.2268, 0.8634], ["O", 0.2914, 0.131, 0.6569], ["O", 0.696, 0.3238, 0.6567], ["Al", 0.4051, 0.7666, 0.8297], ["O", 0.4616, 0.3345, 0.7494], ["O", 0.6847, 0.2017, 0.8024], ["Al", 0.0215, 0.7687, 0.7687], ["O", 0.1127, 0.0884, 0.8956], ["O", 0.614, 0.4021, 0.799], ["O", 0.7994, 0.6438, 0.6556], ["Al", 0.8557, 0.8074, 0.676], ["Al", 0.7851, 0.5205, 0.7327], ["O", 0.8778, 0.8545, 0.8565], ["O", 0.5068, 0.5554, 0.6617], ["Al", 0.5107, 0.338, 0.938], ["Al", 0.7248, 0.3681, 0.82], ["O", 0.9946, 0.8517, 0.7993], ["Al", 0.249, 0.4684, 0.8059], ["O", 0.373, 0.716, 0.654], ["O", 0.8883, 0.6701, 0.9634], ["O", 0.6804, 0.3871, 0.9605], ["Al", 0.9482, 0.1228, 0.6707], ["O", 0.1539, 0.9278, 0.7497], ["O", 0.1579, 0.2105, 0.7544], ["O", 0.0322, 0.5009, 0.8609], ["O", 0.3806, 0.6734, 0.9584], ["O", 0.8243, 0.1583, 0.654], ["Al", 0.8472, 0.1286, 0.8842], ["Al", 0.2099, 0.6505, 0.7522], ["Al", 0.3228, 0.9563, 0.7405], ["Sc", 0.0781, 0.7119, 0.8876], ["O", 0.2641, 0.4393, 0.8491], ["O", 0.3906, 0.1716, 0.9579], ["O", 0.0198, 0.7043, 0.8411], ["O", 0.2235, 0.8416, 0.6572], ["Al", 0.7904, 0.1, 0.7286], ["Al", 0.617, 0.0726, 0.8328], ["O", 0.1269, 0.0734, 0.837], ["Al", 0.0577, 0.6632, 0.6892], ["O", 0.8867, 0.2154, 0.759]]}, "structure_after_r2scan": {"lattice_angstrom": [[9.567, 5.524, 0.0], [-9.567, 5.524, 0.0], [0.0, 0.0, 45.52]], "sites_fractional": [["Ga", 0.9979, 0.5065, 0.6183], ["Ga", 0.1727, 0.8309, 0.6173], ["Ga", 0.996, 0.9945, 0.6157], ["Ga", 0.1588, 0.3245, 0.6182], ["Ga", 0.3333, 0.6695, 0.6152], ["Ga", 0.3279, 0.1602, 0.6173], ["Ga", 0.5021, 0.5087, 0.6203], ["Ga", 0.6705, 0.8377, 0.6123], ["Ga", 0.5001, 0.9982, 0.6153], ["Ga", 0.6658, 0.3306, 0.6158], ["Ga", 0.8285, 0.6624, 0.6156], ["Ga", 0.8312, 0.1671, 0.6133], ["N", 0.1657, 0.6648, 0.602], ["N", 0.3341, 0.9999, 0.602], ["N", 0.1633, 0.1628, 0.6023], ["N", 0.3291, 0.4953, 0.605], ["N", 0.5003, 0.8345, 0.6002], ["N", 0.4968, 0.3352, 0.6058], ["N", 0.6637, 0.6636, 0.6011], ["N", 0.8378, 0.0045, 0.5999], ["N", 0.6641, 0.166, 0.601], ["N", 0.8297, 0.4973, 0.6017], ["N", 0.0019, 0.8294, 0.6036], ["N", 0.0007, 0.3388, 0.6037], ["Ga", 0.1663, 0.6664, 0.5595], ["Ga", 0.3334, 0.0, 0.5594], ["Ga", 0.1662, 0.1664, 0.5596], ["Ga", 0.3331, 0.4989, 0.5606], ["Ga", 0.4999, 0.8339, 0.5584], ["Ga", 0.4994, 0.3344, 0.5608], ["Ga", 0.6658, 0.6651, 0.559], ["Ga", 0.8343, 0.0006, 0.5581], ["Ga", 0.6659, 0.1664, 0.5587], ["Ga", 0.8333, 0.4997, 0.5593], ["Ga", 0.0007, 0.8328, 0.5599], ["Ga", 0.0013, 0.3355, 0.56], ["N", 0.0, 0.5, 0.5453], ["N", 0.1667, 0.8333, 0.5453], ["N", 0.0, 0.0, 0.5453], ["N", 0.1667, 0.3333, 0.5453], ["N", 0.3333, 0.6667, 0.5453], ["N", 0.3333, 0.1667, 0.5453], ["N", 0.5, 0.5, 0.5453], ["N", 0.6667, 0.8333, 0.5453], ["N", 0.5, 0.0, 0.5453], ["N", 0.6667, 0.3333, 0.5453], ["N", 0.8333, 0.6667, 0.5453], ["N", 0.8333, 0.1667, 0.5453], ["Ga", 0.0, 0.5, 0.5023], ["Ga", 0.1667, 0.8333, 0.5023], ["Ga", 0.0, 0.0, 0.5023], ["Ga", 0.1667, 0.3333, 0.5023], ["Ga", 0.3333, 0.6667, 0.5023], ["Ga", 0.3333, 0.1667, 0.5023], ["Ga", 0.5, 0.5, 0.5023], ["Ga", 0.6667, 0.8333, 0.5023], ["Ga", 0.5, 0.0, 0.5023], ["Ga", 0.6667, 0.3333, 0.5023], ["Ga", 0.8333, 0.6667, 0.5023], ["Ga", 0.8333, 0.1667, 0.5023], ["N", 0.1667, 0.6667, 0.4882], ["N", 0.3333, 1.0, 0.4882], ["N", 0.1667, 0.1667, 0.4882], ["N", 0.3333, 0.5, 0.4882], ["N", 0.5, 0.8333, 0.4882], ["N", 0.5, 0.3333, 0.4882], ["N", 0.6667, 0.6667, 0.4882], ["N", 0.8333, 1.0, 0.4882], ["N", 0.6667, 0.1667, 0.4882], ["N", 0.8333, 0.5, 0.4882], ["N", 0.0, 0.8333, 0.4882], ["N", 1.0, 0.3333, 0.4882], ["Ga", 0.1667, 0.6667, 0.4452], ["Ga", 0.3333, 1.0, 0.4452], ["Ga", 0.1667, 0.1667, 0.4452], ["Ga", 0.3333, 0.5, 0.4452], ["Ga", 0.5, 0.8333, 0.4452], ["Ga", 0.5, 0.3333, 0.4452], ["Ga", 0.6667, 0.6667, 0.4452], ["Ga", 0.8333, 1.0, 0.4452], ["Ga", 0.6667, 0.1667, 0.4452], ["Ga", 0.8333, 0.5, 0.4452], ["Ga", 0.0, 0.8333, 0.4452], ["Ga", 1.0, 0.3333, 0.4452], ["N", 0.0, 0.5, 0.4312], ["N", 0.1667, 0.8333, 0.4312], ["N", 0.0, 0.0, 0.4312], ["N", 0.1667, 0.3333, 0.4312], ["N", 0.3333, 0.6667, 0.4312], ["N", 0.3333, 0.1667, 0.4312], ["N", 0.5, 0.5, 0.4312], ["N", 0.6667, 0.8333, 0.4312], ["N", 0.5, 0.0, 0.4312], ["N", 0.6667, 0.3333, 0.4312], ["N", 0.8333, 0.6667, 0.4312], ["N", 0.8333, 0.1667, 0.4312], ["Ga", 0.0, 0.5, 0.3882], ["Ga", 0.1667, 0.8333, 0.3882], ["Ga", 0.0, 0.0, 0.3882], ["Ga", 0.1667, 0.3333, 0.3882], ["Ga", 0.3333, 0.6667, 0.3882], ["Ga", 0.3333, 0.1667, 0.3882], ["Ga", 0.5, 0.5, 0.3882], ["Ga", 0.6667, 0.8333, 0.3882], ["Ga", 0.5, 0.0, 0.3882], ["Ga", 0.6667, 0.3333, 0.3882], ["Ga", 0.8333, 0.6667, 0.3882], ["Ga", 0.8333, 0.1667, 0.3882], ["N", 0.1667, 0.6667, 0.3741], ["N", 0.3333, 1.0, 0.3741], ["N", 0.1667, 0.1667, 0.3741], ["N", 0.3333, 0.5, 0.3741], ["N", 0.5, 0.8333, 0.3741], ["N", 0.5, 0.3333, 0.3741], ["N", 0.6667, 0.6667, 0.3741], ["N", 0.8333, 1.0, 0.3741], ["N", 0.6667, 0.1667, 0.3741], ["N", 0.8333, 0.5, 0.3741], ["N", 0.0, 0.8333, 0.3741], ["N", 1.0, 0.3333, 0.3741], ["H", 0.3333, 1.0, 0.3517], ["H", 0.1667, 0.1667, 0.3517], ["H", 0.3333, 0.5, 0.3517], ["H", 0.5, 0.8333, 0.3517], ["H", 0.6667, 0.6667, 0.3517], ["H", 0.6667, 0.1667, 0.3517], ["H", 0.8333, 0.5, 0.3517], ["H", 0.0, 0.8333, 0.3517], ["H", 1.0, 0.3333, 0.3517], ["Ga", 0.0009, 0.4955, 0.0008], ["Ga", 0.17, 0.8407, 0.0007], ["Ga", 0.9987, 0.9985, 0.0011], ["Ga", 0.1679, 0.335, 0.0001], ["Ga", 0.3375, 0.6651, 0.9985], ["Ga", 0.3411, 0.1693, 0.9976], ["Ga", 0.4997, 0.497, 0.9995], ["Ga", 0.666, 0.8366, 0.0011], ["Ga", 0.496, 0.9994, 0.0001], ["Ga", 0.6668, 0.3378, 0.9999], ["Ga", 0.8372, 0.6668, 0.0028], ["Ga", 0.8398, 0.1703, 0.9999], ["N", 0.169, 0.6687, 0.0117], ["N", 0.3351, 0.0037, 0.015], ["N", 0.1699, 0.166, 0.0119], ["N", 0.3352, 0.5007, 0.0144], ["N", 0.4992, 0.8342, 0.0146], ["N", 0.5011, 0.333, 0.015], ["N", 0.668, 0.6685, 0.0129], ["N", 0.8341, 0.0016, 0.0148], ["N", 0.6684, 0.1678, 0.0117], ["N", 0.8361, 0.4994, 0.0153], ["N", 0.0019, 0.8353, 0.0156], ["N", 0.0018, 0.3329, 0.0156], ["Ga", 0.1675, 0.6671, 0.0561], ["Ga", 0.3339, 0.0013, 0.0572], ["Ga", 0.1682, 0.167, 0.056], ["Ga", 0.3337, 0.5003, 0.0568], ["Ga", 0.4993, 0.8333, 0.057], ["Ga", 0.4997, 0.3329, 0.057], ["Ga", 0.666, 0.6665, 0.0567], ["Ga", 0.8335, 0.0004, 0.0573], ["Ga", 0.6669, 0.1669, 0.0561], ["Ga", 0.8336, 0.4992, 0.0575], ["Ga", 0.0007, 0.834, 0.0578], ["Ga", 0.0004, 0.3331, 0.0576], ["N", 0.0, 0.5, 0.0711], ["N", 0.1667, 0.8333, 0.0711], ["N", 0.0, 0.0, 0.0711], ["N", 0.1667, 0.3333, 0.0711], ["N", 0.3333, 0.6667, 0.0711], ["N", 0.3333, 0.1667, 0.0711], ["N", 0.5, 0.5, 0.0711], ["N", 0.6667, 0.8333, 0.0711], ["N", 0.5, 0.0, 0.0711], ["N", 0.6667, 0.3333, 0.0711], ["N", 0.8333, 0.6667, 0.0711], ["N", 0.8333, 0.1667, 0.0711], ["Ga", 0.0, 0.5, 0.1141], ["Ga", 0.1667, 0.8333, 0.1141], ["Ga", 0.0, 0.0, 0.1141], ["Ga", 0.1667, 0.3333, 0.1141], ["Ga", 0.3333, 0.6667, 0.1141], ["Ga", 0.3333, 0.1667, 0.1141], ["Ga", 0.5, 0.5, 0.1141], ["Ga", 0.6667, 0.8333, 0.1141], ["Ga", 0.5, 0.0, 0.1141], ["Ga", 0.6667, 0.3333, 0.1141], ["Ga", 0.8333, 0.6667, 0.1141], ["Ga", 0.8333, 0.1667, 0.1141], ["N", 0.1667, 0.6667, 0.1282], ["N", 0.3333, 1.0, 0.1282], ["N", 0.1667, 0.1667, 0.1282], ["N", 0.3333, 0.5, 0.1282], ["N", 0.5, 0.8333, 0.1282], ["N", 0.5, 0.3333, 0.1282], ["N", 0.6667, 0.6667, 0.1282], ["N", 0.8333, 1.0, 0.1282], ["N", 0.6667, 0.1667, 0.1282], ["N", 0.8333, 0.5, 0.1282], ["N", 0.0, 0.8333, 0.1282], ["N", 1.0, 0.3333, 0.1282], ["Ga", 0.1667, 0.6667, 0.1712], ["Ga", 0.3333, 1.0, 0.1712], ["Ga", 0.1667, 0.1667, 0.1712], ["Ga", 0.3333, 0.5, 0.1712], ["Ga", 0.5, 0.8333, 0.1712], ["Ga", 0.5, 0.3333, 0.1712], ["Ga", 0.6667, 0.6667, 0.1712], ["Ga", 0.8333, 1.0, 0.1712], ["Ga", 0.6667, 0.1667, 0.1712], ["Ga", 0.8333, 0.5, 0.1712], ["Ga", 0.0, 0.8333, 0.1712], ["Ga", 1.0, 0.3333, 0.1712], ["N", 0.0, 0.5, 0.1852], ["N", 0.1667, 0.8333, 0.1852], ["N", 0.0, 0.0, 0.1852], ["N", 0.1667, 0.3333, 0.1852], ["N", 0.3333, 0.6667, 0.1852], ["N", 0.3333, 0.1667, 0.1852], ["N", 0.5, 0.5, 0.1852], ["N", 0.6667, 0.8333, 0.1852], ["N", 0.5, 0.0, 0.1852], ["N", 0.6667, 0.3333, 0.1852], ["N", 0.8333, 0.6667, 0.1852], ["N", 0.8333, 0.1667, 0.1852], ["Ga", 0.0, 0.5, 0.2282], ["Ga", 0.1667, 0.8333, 0.2282], ["Ga", 0.0, 0.0, 0.2282], ["Ga", 0.1667, 0.3333, 0.2282], ["Ga", 0.3333, 0.6667, 0.2282], ["Ga", 0.3333, 0.1667, 0.2282], ["Ga", 0.5, 0.5, 0.2282], ["Ga", 0.6667, 0.8333, 0.2282], ["Ga", 0.5, 0.0, 0.2282], ["Ga", 0.6667, 0.3333, 0.2282], ["Ga", 0.8333, 0.6667, 0.2282], ["Ga", 0.8333, 0.1667, 0.2282], ["N", 0.1667, 0.6667, 0.2423], ["N", 0.3333, 1.0, 0.2423], ["N", 0.1667, 0.1667, 0.2423], ["N", 0.3333, 0.5, 0.2423], ["N", 0.5, 0.8333, 0.2423], ["N", 0.5, 0.3333, 0.2423], ["N", 0.6667, 0.6667, 0.2423], ["N", 0.8333, 1.0, 0.2423], ["N", 0.6667, 0.1667, 0.2423], ["N", 0.8333, 0.5, 0.2423], ["N", 0.0, 0.8333, 0.2423], ["N", 1.0, 0.3333, 0.2423], ["H", 0.3333, 1.0, 0.2647], ["H", 0.1667, 0.1667, 0.2647], ["H", 0.3333, 0.5, 0.2647], ["H", 0.5, 0.8333, 0.2647], ["H", 0.6667, 0.6667, 0.2647], ["H", 0.6667, 0.1667, 0.2647], ["H", 0.8333, 0.5, 0.2647], ["H", 0.0, 0.8333, 0.2647], ["H", 1.0, 0.3333, 0.2647], ["O", 0.3365, 0.3651, 0.7017], ["Al", 0.4958, 0.8404, 0.945], ["Al", 0.5506, 0.272, 0.7663], ["O", 0.4058, 0.4872, 0.7953], ["O", 0.3364, 0.7799, 0.8643], ["O", 0.2182, 0.5031, 0.7649], ["O", 0.333, 0.9609, 0.7029], ["O", 0.6189, 0.3337, 0.9069], ["O", 0.9797, 0.5492, 0.6565], ["O", 0.8357, 0.9907, 0.9073], ["O", 0.4709, 0.0829, 0.7612], ["O", 0.393, 0.3602, 0.9121], ["O", 0.3899, 0.2507, 0.86], ["O", 0.8631, 0.2602, 0.909], ["O", 0.5457, 0.7643, 0.8488], ["O", 0.6795, 0.3175, 0.8551], ["Al", 0.5146, 0.2174, 0.8779], ["O", 0.8827, 0.1669, 0.9599], ["O", 0.6058, 0.5605, 0.8454], ["Al", 0.5267, 0.7272, 0.6682], ["Al", 0.8285, 0.9996, 0.9459], ["O", 0.1538, 0.0747, 0.7026], ["O", 0.5019, 0.8173, 0.6982], ["Al", 0.5166, 0.9488, 0.7702], ["O", 0.4804, 0.4637, 0.9604], ["Al", 0.1125, 0.4052, 0.8721], ["Al", 0.7894, 0.4903, 0.6743], ["O", 0.7336, 0.7851, 0.7036], ["O", 0.1572, 0.3583, 0.9611], ["O", 0.6568, 0.4753, 0.7023], ["O", 0.9544, 0.9723, 0.6562], ["Al", 0.2251, 0.1056, 0.8683], ["O", 0.0884, 0.663, 0.7795], ["Al", 0.5117, 0.4968, 0.6996], ["O", 0.1743, 0.6728, 0.7156], ["O", 0.6974, 0.7322, 0.8027], ["Al", 0.6733, 0.1588, 0.6715], ["Al", 0.3849, 0.8633, 0.6777], ["O", 0.8917, 0.0426, 0.8054], ["O", 0.9233, 0.9761, 0.7556], ["Al", 0.0545, 0.5887, 0.8209], ["O", 0.1153, 0.2556, 0.6583], ["O", 0.4811, 0.0614, 0.8564], ["O", 0.8486, 0.6633, 0.754], ["Al", 0.347, 0.934, 0.881], ["O", 0.9445, 0.9481, 0.9609], ["Al", 0.9976, 0.1634, 0.7746], ["O", 0.9168, 0.1026, 0.7073], ["Al", 0.5733, 0.5359, 0.8062], ["O", 0.0178, 0.8062, 0.6887], ["Sc", 0.3302, 0.4061, 0.7487], ["O", 0.4467, 0.9568, 0.9605], ["Al", 0.6957, 0.7464, 0.8426], ["O", 0.9687, 0.8087, 0.9093], ["O", 0.5181, 0.0154, 0.656], ["O", 0.2389, 0.6216, 0.8168], ["O", 0.1669, 0.8993, 0.9618], ["Al", 0.6013, 0.7842, 0.7245], ["O", 0.7269, 0.0626, 0.8558], ["Al", 0.2334, 0.2249, 0.6803], ["O", 0.9123, 0.5543, 0.9118], ["O", 0.1381, 0.4232, 0.9102], ["Al", 0.0078, 0.3358, 0.9393], ["O", 0.6863, 0.1477, 0.7083], ["Al", 0.0426, 0.8764, 0.8361], ["Al", 0.999, 0.8327, 0.9466], ["O", 0.6629, 0.8812, 0.9608], ["O", 0.73, 0.3587, 0.754], ["O", 0.5252, 0.8902, 0.9087], ["Al", 0.327, 0.9947, 0.939], ["Sc", 0.4241, 0.4453, 0.8717], ["O", 0.353, 0.822, 0.7566], ["Al", 0.0208, 0.1557, 0.8309], ["O", 0.5069, 0.9164, 0.8086], ["O", 0.8955, 0.5242, 0.7063], ["O", 0.6827, 0.8357, 0.6513], ["O", 0.1906, 0.9268, 0.8629], ["Al", 0.1927, 0.9598, 0.6812], ["O", 0.2396, 0.8308, 0.9126], ["Al", 0.4674, 0.7583, 0.8838], ["Sc", 0.8164, 0.389, 0.8879], ["Al", 0.0862, 0.0413, 0.7379], ["O", 0.9615, 0.4505, 0.9607], ["O", 0.4364, 0.6043, 0.8986], ["O", 0.648, 0.9348, 0.7491], ["Al", 0.8253, 0.3104, 0.7775], ["O", 0.8934, 0.4375, 0.8065], ["Sc", 0.331, 0.4798, 0.934], ["Al", 0.9501, 0.937, 0.8914], ["O", 0.4976, 0.6001, 0.7287], ["Al", 0.8463, 0.5073, 0.9474], ["O", 0.3887, 0.0842, 0.904], ["O", 0.0855, 0.2928, 0.8043], ["Al", 0.8515, 0.8808, 0.7881], ["O", 0.9952, 0.2232, 0.8635], ["O", 0.2857, 0.1275, 0.657], ["O", 0.6919, 0.3217, 0.6567], ["Al", 0.3982, 0.7625, 0.8296], ["O", 0.4573, 0.3332, 0.7494], ["O", 0.6793, 0.198, 0.8026], ["Al", 0.0138, 0.7632, 0.7687], ["O", 0.1085, 0.0864, 0.8951], ["O", 0.6064, 0.3973, 0.7991], ["O", 0.7966, 0.6421, 0.6558], ["Al", 0.8538, 0.8046, 0.6767], ["Al", 0.7765, 0.5144, 0.7328], ["O", 0.871, 0.8508, 0.8566], ["O", 0.5029, 0.5541, 0.6618], ["Al", 0.5067, 0.3364, 0.938], ["Al", 0.7182, 0.3643, 0.8199], ["O", 0.9844, 0.8455, 0.7991], ["Al", 0.2411, 0.4634, 0.8059], ["O", 0.3704, 0.7157, 0.654], ["O", 0.8868, 0.6695, 0.9633], ["O", 0.6773, 0.3868, 0.9606], ["Al", 0.9419, 0.1186, 0.6706], ["O", 0.1484, 0.9227, 0.7501], ["O", 0.1522, 0.206, 0.7548], ["O", 0.0256, 0.4977, 0.8611], ["O", 0.3788, 0.6716, 0.9588], ["O", 0.8198, 0.1564, 0.6539], ["Al", 0.8396, 0.1259, 0.8845], ["Al", 0.204, 0.6463, 0.7528], ["Al", 0.3171, 0.9512, 0.7409], ["Sc", 0.0729, 0.7097, 0.8869], ["O", 0.2569, 0.4347, 0.8494], ["O", 0.3882, 0.1696, 0.9581], ["O", 0.0169, 0.7031, 0.8411], ["O", 0.2211, 0.8416, 0.657], ["Al", 0.784, 0.0963, 0.7283], ["Al", 0.6097, 0.0685, 0.8327], ["O", 0.1161, 0.0701, 0.8358], ["Al", 0.0519, 0.6573, 0.6898], ["O", 0.8791, 0.2109, 0.7588]]}, "definitions": "The barrier for holes is the channel's valence edge less the insulator's, and that for electrons is the insulator's conduction edge less the channel's. By our own rule, the glass's valence edge passes over one filled level for every 20 anions, which in oxides usually puts it 0.2 to 0.7 eV under the highest, and with nitrogen can put it further. Its conduction edge passes over up to as many empty levels that are spread over fewer than ten atoms.", "run_times": ["r²SCAN and HSE06 on the channel's crystal (4 atoms): 11 s on 16 vCPUs (Intel Xeon).", "melt, quench and vibrations of the glass with PET-MAD, 6 runs (125 atoms): 1,288 to 2,532 s each on 4 vCPUs (AMD EPYC, Intel Xeon).", "r²SCAN relaxation of the glass in the DFT code, 6 runs (125 atoms): 91 to 264 s each on 16 vCPUs (AMD EPYC).", "levels of the glass in the DFT code, once with HSE06 and twice with dielectric-dependent PBE0, 6 runs (125 atoms): 146 to 462 s each on 16 vCPUs (AMD EPYC, Intel Xeon).", "melt and quench of the insulator on the channel with PET-MAD, 10 runs (302 atoms): 1,386 to 2,720 s each on 16 vCPUs (AMD EPYC).", "r²SCAN relaxation of the stack in the DFT code, 10 runs (392 atoms): 270 to 1,560 s each on 16 vCPUs (AMD EPYC, Intel Xeon)."]}